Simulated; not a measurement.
{"formula": "FePd2Pt2", "space_group": "I4/mmm", "property": "plasma frequency and Fermi velocity", "method": {"name": "r²SCAN", "program": "The DFT code and BoltzTraP2 26.3.1", "known_error": "In our tests on 28 metals, its plasma frequencies missed the measured ones by 13% in the median and were mostly too high, most of all in the magnets Fe and FeSn, at 1.7 and 2.6 times the measured."}, "notes": ["BoltzTraP2 interpolated the bands from 364 irreducible k-points. The sums over the Fermi surface are at 300 K, without spin–orbit coupling. The plasma frequency is Drude's, unscreened. All electrons are taken to have one mean free path λ, which isn't calculated. Correlations that make electrons heavier are left out.", "These are the figures of the magnetic order that is given, and can change much with that order.", "The remaining notes are on the crystal's structure and ground state.", "r²SCAN puts the magnetic metals Cr, Fe and Co too low in energy beside many of their compounds, so one that has been made can seem unstable, most of all where that element is among its competing phases.", "r²SCAN can give a metal moments that are too large, or that the real one lacks, and can choose the wrong order."], "caution": "The crystal's structure or ground state is in some doubt; see the notes after the results.", "structure": {"cell": {"a": 2.738, "c": 19.484}, "sites": [["Fe", "2a", 0, 0, 0], ["Pd", "4e", 0, 0, 0.1981], ["Pt", "4e", 0, 0, 0.4073]], "relaxed_in": "r²SCAN", "starting_structure": "a calculated one from the Alexandria database"}, "values": {"plasma_frequency_eV": 6.07, "rms_fermi_velocity_1e5_m_per_s": 5.16, "resistivity_times_mean_free_path_1e-16_ohm_m2": 7.67, "lowest_plasma_frequency_eV": 2.0, "highest_plasma_frequency_eV": 7.3, "resistivity_times_mean_free_path_along_best_axis_1e-16_ohm_m2": 5.33, "resistivity_times_mean_free_path_along_worst_axis_1e-16_ohm_m2": 61.4}, "ground_state": {"method": "r²SCAN", "program": "dft", "energy_above_hull_meV_per_atom": 8, "magnetic_order": "antiferromagnetic", "kind_of_order_is_decided_in_this_method": false}, "notes_on_the_results": {"notes": ["The plasma frequency is 7.30 eV in the ab plane and 2.00 along c, with a root mean square of 6.07. On their own k-mesh, these sums have 0.77 states per eV and atom at the Fermi level.", "The resistivity times λ is 5.33 × 10⁻¹⁶ Ω m² in the ab plane and 61.4 along c, with a harmonic mean of 7.67.", "The remaining notes are on the crystal's structure and ground state.", "The magnetic order is undecided, since the lowest states are too close to rank with confidence."]}, "run_times": {"this_property": ["r²SCAN single point with band energies, 5 runs (10 atoms, 800 k-points, spin-polarised): from 21 s (bands at 77 k-points) to 40 s (bands at 364 k-points) on 16 vCPUs (AMD EPYC), summing to 2.5 min.", "BoltzTraP2, band interpolation and Boltzmann transport, 3 runs (10 atoms): from 16 s (36 bands, 165 irreducible k-points) to 25 s (38 bands, 364 irreducible k-points) on 4 vCPUs (Intel Xeon), summing to 60 s.", "Together these used 45 vCPU-minutes."]}}